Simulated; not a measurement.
{"property": "core-level binding energies and their shifts (XPS)", "surface": "Mo(110), with half a layer of O in threefold hollows (2×1)", "species": "HfI4 (hafnium tetraiodide), adsorbed whole. Its Hf is bonded to 2 O of the surface; 1 of its I is bonded to 1 Mo of the surface; 1 of its I is bonded to 2 Mo of the surface; 1 of its I is bonded to 3 Mo of the surface.", "structure_from": "r²SCAN+rVV10 in our DFT code relaxed it, after a search with a learned potential. It's the lowest structure found in which the adsorbate stays whole, and its reactions, which may lead lower, weren't searched for. In that functional it lies at -3.89 eV from the clean slab and the free adsorbate.", "series": ["Core levels after adsorption of compounds of Hf on Mo(110), with half a layer of O in threefold hollows (2×1), changing the ligands", "Core levels after adsorption of HfI4 on metals with adsorbed O, changing the metal, with its usual cover of O", "Core levels after adsorption of HfI4 on the metals, nitrides and oxides that meet in selective deposition, changing the surface"], "slab": "The slab was cut from the bulk crystal, with 4 atomic layers. The lowest 2 are held at the bulk's places. Here its cell has 64 Mo, 8 O, Hf and 4 I in all, on 1.12 nm², which makes 0.89 of the added species per nm². The pattern of O is borrowed from W(110).", "definition": "A binding energy is the energy that takes one electron out of that atom's core shell, with the other electrons relaxed and the nuclei held, as in the main line of an X-ray photoelectron spectrum (XPS). It counts from the Fermi level. For a shift from a gas, the clean face's work function is added. A shift is this line less the other, so that a positive one is a higher binding energy. Its initial-state part is the change in the depth of the shell's Kohn–Sham level without a hole, and its final-state part is the rest, which is negative where the hole is better screened. Satellites, multiplets and vibrations are left out.", "method": "Plane-wave PAW DFT in VASP 6.6.1, in r²SCAN, RPBE and PBEsol, all on that one structure, with a cutoff of 450 eV, real-space projectors, Gaussian smearing of 0.15 eV, a Γ-centred 3×3 mesh, and the Coulomb kernel cut off across the vacuum. The PAW files are Mo_sv, O, Hf_sv_GW and I. Each energy is the difference of two self-consistent total energies, with and without the hole (ΔSCF). The hole is spherical and has no spin, and the rest of the core is frozen. The runs have no spin. The electron goes to the Fermi level. Our own classical correction, for a charge and its mirror image with the calculated dipole, takes out the repulsion of the hole's periodic images. Charges are Bader's, from critic2, and count the hole's own. They're only a rough guide to a shift, since a hole makes its atom's basin swell, and the border between two atoms of one element moves easily. So a species' gain of Bader electrons overstates what the hole draws from the slab, most of all where its atom is bonded to the surface. A bond here is a distance within about 0.4 Å of the sum of two covalent radii.", "scale": "The calculation gives only differences, so each functional is made to match one measured line of each element, which no shift depends on: Hf 4f7/2 at 14.2 eV from the Fermi level in hafnium (as given by the X-Ray Data Booklet); I 3d5/2 at 627.56 eV in HI gas (as given by Beach, 1985); Mo 3d5/2 at 227.9 eV from the Fermi level in molybdenum (as given by the X-Ray Data Booklet); O 1s at 539.9 eV in H2O gas (as given by Ozaki et al., 2016).", "known_errors": "Our lab check was on faces of metals, clean and with atoms or small molecules. r²SCAN missed 19 measured shifts of the substrate's own top atoms by 0.07 eV on average, or 20% of their mean size (RPBE by 0.06 eV and PBEsol by 0.06 eV), and by 0.1 at most, and had the right sign in 15 of the 15 of 0.2 eV or more. It missed 34 binding energies by 0.20 eV on average, or 0.05% (RPBE by 0.26 eV and PBEsol by 0.27 eV), and by 0.7 at most. In a change of those from one species or surface to another it missed by 0.29 eV, or 23% of the changes' mean size. That met our own marks. It had no case like this one, with such a species on this sort of substrate, so these values' errors may be larger. A transition metal's own line in a compound is less sure: r²SCAN missed 6 measured shifts of Ti, Cr, Fe and Co between gases by 0.45 eV on average, or 18% (HSE06 by 0.30 eV). The scale of Hf is set in a metallic crystal, and carries over to other materials less well. On such scales r²SCAN's binding energies of gases were off from measurements by -0.1 to +0.1 eV for Sn, -1.2 to -0.3 eV for Ti, -1.1 to -0.3 eV for Cr, +0.3 to +0.4 eV for Fe and +0.2 to +0.9 eV for Co (at most 0.3%), and no other element was tested. A distance between such a line and another element's has that error too, and shifts between like compounds should be surer. On the molecules by which we chose the PAW files, r²SCAN's shifts differed on average from those of all-electron PySCF, whose whole core relaxes, by 0.04 eV for Hf (2%; 3 molecules; 0.25 eV in the final-state part alone), 0.05 eV for I (1%; 3 molecules; 0.32 eV in the final-state part alone), 0.17 eV for Mo (3%; 4 molecules; 0.04 eV in the final-state part alone) and 0.03 eV for O (2%; 8 molecules; 0.05 eV in the final-state part alone). In tests on Al, Cu or Ru, a line moved by 0.02 eV on average and 0.07 at most with the holes twice as far apart, at the same coverage (6 holes, in PBEsol); by 0.01 eV on average and 0.02 at most with a finer k-mesh (6 holes, in PBEsol); by 0.04 eV on average and 0.14 at most with a cutoff of 600 eV and exact projectors (6 holes, in r²SCAN). At the top of a tall species the holes' distance moved one by 0.11 eV. No thicker slab of a metal was tested. No shift of a surface species from a free molecule was checked against measurements, and such a one also has the error of the face's vacuum level. The lines are for this coverage, and include the field of the species in the other cells. In three PBEsol tests outside metals, a quarter of the coverage moved a line by 0.14 to 0.37 eV, or 14 to 27% of the species' change to the vacuum level. A line also depends on its structure: bonds 0.02 Å shorter moved one molecule's Hf 4f by 0.22 eV.", "substrate": {"about": "Its own lines are of a hole in a supercell of 64 atoms of the bulk crystal, at the slab's calculated lattice. The scales' crystals have lattices of their own, so even a pure metal's line can differ a little from the one that sets its scale.", "binding_energy_eV": {"Mo 3d5/2": {"r²SCAN": 227.9, "RPBE": 227.9, "PBEsol": 227.9}}, "clean_face's_work_function_eV": {"r²SCAN": 5.09, "RPBE": 4.9, "PBEsol": 5.16}, "work_function_with_the_species_in_r²SCAN_eV": 5.09}, "lines": [{"line": "Hf 4f7/2", "atom": "Hf1", "which_is": "Hf in HfI4, bonded to 4 I, and to 2 O of the surface", "atoms_like_it_with_itself": 1, "bond_lengths_ang": {"I": [2.75, 2.89, 3.0, 3.02], "surface O": [2.01, 2.02]}, "height_over_the_clean_face's_outermost_heavy_atom_ang": 1.5, "binding_energy_eV": {"r²SCAN": 16.13, "RPBE": 15.95, "PBEsol": 15.87}, "shifts": [{"from": "free HfI4's Hf bonded to 4 I", "eV": {"r²SCAN": -2.07, "RPBE": -2.07, "PBEsol": -1.93}, "initial-state_part_in_r²SCAN_eV": -0.07, "final-state_part_in_r²SCAN_eV": -2.0}], "in_r²SCAN": {"bader_charge_without_and_with_the_hole_e": [2.12, 1.84], "species'_gain_of_bader_electrons_with_the_hole": 1.02, "correction_for_the_hole's_images_already_included_eV": 0.0}}, {"line": "I 3d5/2", "atom": "I2", "which_is": "I in HfI4, bonded to Hf, and to 3 Mo of the surface", "atoms_like_it_with_itself": 1, "bond_lengths_ang": {"Hf": [3.0], "surface Mo": [2.93, 3.09, 3.2]}, "height_over_the_clean_face's_outermost_heavy_atom_ang": 1.5, "binding_energy_eV": {"r²SCAN": 619.79, "RPBE": 619.86, "PBEsol": 619.87}, "shifts": [{"from": "free HfI4's I bonded to Hf", "eV": {"r²SCAN": -1.42, "RPBE": -1.47, "PBEsol": -1.3}, "initial-state_part_in_r²SCAN_eV": 0.95, "final-state_part_in_r²SCAN_eV": -2.37}], "in_r²SCAN": {"bader_charge_without_and_with_the_hole_e": [-0.39, 0.02], "species'_gain_of_bader_electrons_with_the_hole": 0.69, "correction_for_the_hole's_images_already_included_eV": -0.01}}, {"line": "I 3d5/2", "atom": "I3", "which_is": "I in HfI4, bonded to Hf, and to 2 Mo of the surface", "atoms_like_it_with_itself": 1, "bond_lengths_ang": {"Hf": [3.02], "surface Mo": [2.91, 3.24]}, "height_over_the_clean_face's_outermost_heavy_atom_ang": 1.6, "binding_energy_eV": {"r²SCAN": 619.53, "RPBE": 619.61, "PBEsol": 619.62}, "shifts": [{"from": "free HfI4's I bonded to Hf", "eV": {"r²SCAN": -1.68, "RPBE": -1.71, "PBEsol": -1.55}, "initial-state_part_in_r²SCAN_eV": 0.63, "final-state_part_in_r²SCAN_eV": -2.31}], "in_r²SCAN": {"bader_charge_without_and_with_the_hole_e": [-0.4, 0.04], "species'_gain_of_bader_electrons_with_the_hole": 0.65, "correction_for_the_hole's_images_already_included_eV": -0.01}}, {"line": "I 3d5/2", "atom": "I4", "which_is": "I in HfI4, bonded to Hf, and to Mo of the surface", "atoms_like_it_with_itself": 1, "bond_lengths_ang": {"Hf": [2.89], "surface Mo": [2.88]}, "height_over_the_clean_face's_outermost_heavy_atom_ang": 1.7, "binding_energy_eV": {"r²SCAN": 619.64, "RPBE": 619.71, "PBEsol": 619.71}, "shifts": [{"from": "free HfI4's I bonded to Hf", "eV": {"r²SCAN": -1.56, "RPBE": -1.61, "PBEsol": -1.45}, "initial-state_part_in_r²SCAN_eV": 0.7, "final-state_part_in_r²SCAN_eV": -2.26}], "in_r²SCAN": {"bader_charge_without_and_with_the_hole_e": [-0.42, 0.02], "species'_gain_of_bader_electrons_with_the_hole": 0.66, "correction_for_the_hole's_images_already_included_eV": -0.01}}, {"line": "I 3d5/2", "atom": "I5", "which_is": "I in HfI4, bonded to Hf", "atoms_like_it_with_itself": 1, "bond_lengths_ang": {"Hf": [2.75]}, "height_over_the_clean_face's_outermost_heavy_atom_ang": 4.2, "doubt": "The hole draws much of an electron from the slab, although it lies over 4 Å above the surface. That state may be weak in a spectrum, whose main line would then lie higher.", "binding_energy_eV": {"r²SCAN": 619.28, "RPBE": 619.39, "PBEsol": 619.37}, "shifts": [{"from": "free HfI4's I bonded to Hf", "eV": {"r²SCAN": -1.92, "RPBE": -1.93, "PBEsol": -1.79}, "initial-state_part_in_r²SCAN_eV": -0.36, "final-state_part_in_r²SCAN_eV": -1.56}], "in_r²SCAN": {"bader_charge_without_and_with_the_hole_e": [-0.56, 0.04], "species'_gain_of_bader_electrons_with_the_hole": 0.75, "correction_for_the_hole's_images_already_included_eV": -0.16}}, {"line": "Mo 3d5/2", "atom": "Mo6", "which_is": "surface Mo bonded to O and 10 Mo, and to I of the species", "atoms_like_it_with_itself": 4, "bond_lengths_ang": {"O": [2.06], "Mo": "2.59 to 3.22", "species I": [3.2]}, "height_over_the_clean_face's_outermost_heavy_atom_ang": -1.1, "binding_energy_eV": {"r²SCAN": 228.02, "RPBE": 227.98, "PBEsol": 227.98}, "shifts": [{"from": "the substrate's own line", "eV": {"r²SCAN": 0.13, "RPBE": 0.09, "PBEsol": 0.09}, "initial-state_part_in_r²SCAN_eV": 0.25, "final-state_part_in_r²SCAN_eV": -0.12}], "in_r²SCAN": {"bader_charge_without_and_with_the_hole_e": [0.39, -0.06], "range_of_the_like_atoms'_initial-state_shifts_from_this_one_eV": [-0.13, 0.09], "correction_for_the_hole's_images_already_included_eV": 0.0}}, {"line": "O 1s", "atom": "O7", "which_is": "surface O bonded to 3 Mo, and to Hf of the species", "atoms_like_it_with_itself": 2, "bond_lengths_ang": {"Mo": [2.04, 2.18, 2.24], "species Hf": [2.01]}, "height_over_the_clean_face's_outermost_heavy_atom_ang": 0.2, "binding_energy_eV": {"r²SCAN": 530.93, "RPBE": 530.96, "PBEsol": 531.21}, "in_r²SCAN": {"bader_charge_without_and_with_the_hole_e": [-1.22, -0.81], "range_of_the_like_atoms'_initial-state_shifts_from_this_one_eV": [0.0, 0.2], "correction_for_the_hole's_images_already_included_eV": 0.0}}, {"line": "Mo 3d5/2", "atom": "Mo8", "which_is": "surface Mo bonded to 2 O and 10 Mo, and to I of the species", "atoms_like_it_with_itself": 2, "bond_lengths_ang": {"O": [2.07, 2.18], "Mo": "2.58 to 3.20", "species I": [3.24]}, "height_over_the_clean_face's_outermost_heavy_atom_ang": -1.2, "binding_energy_eV": {"r²SCAN": 228.18, "RPBE": 228.14, "PBEsol": 228.14}, "shifts": [{"from": "the substrate's own line", "eV": {"r²SCAN": 0.28, "RPBE": 0.24, "PBEsol": 0.24}, "initial-state_part_in_r²SCAN_eV": 0.34, "final-state_part_in_r²SCAN_eV": -0.06}], "in_r²SCAN": {"bader_charge_without_and_with_the_hole_e": [0.46, 0.01], "range_of_the_like_atoms'_initial-state_shifts_from_this_one_eV": [0.0, 0.11], "correction_for_the_hole's_images_already_included_eV": 0.0}}], "agreement_of_the_functionals": {"shifts_whose_sign_they_agree_on": 6, "shifts_whose_sign_they_disagree_on": 0, "other_shifts_within_0.1_eV_of_zero_in_one_or_more": 1, "their_mean_span": "0.12 eV, or 9% of the shifts' mean size"}, "clean_face's_top_atoms'_binding_energies_in_r²SCAN_eV": ["O bonded to 3 Mo, 0.0 Å deep: 530.12", "Mo bonded to 2 O and 10 Mo, 1.1 Å deep: 228.29", "Mo bonded to O and 10 Mo, 1.2 Å deep: 228.05", "Mo bonded to 14 Mo, 3.4 Å deep: 228.01"], "structure": {"about": "In Å, with z along the outward normal. The atoms with lines are numbered, and the rest of the species and the slab's nearest atoms follow.", "cell_ang": [[10.891, 0.0, 0.0], [-3.63, 10.268, 0.0], [0.0, 0.0, 23.0]], "atoms": ["Hf1 0.00 0.00 0.00", "I2 -2.71 1.29 -0.06", "I3 2.84 1.04 0.07", "I4 -1.47 -2.48 0.20", "I5 0.08 0.32 2.73", "Mo6 -2.48 3.14 -2.66", "O7 0.97 -1.16 -1.33", "Mo8 1.31 0.47 -2.73", "O 0.04 1.44 -1.41", "Mo 2.21 -2.11 -2.64", "O -0.98 4.00 -1.52", "Mo -0.72 -1.99 -2.54", "Mo 3.88 0.54 -2.60", "Mo -5.07 3.05 -2.67", "Mo 0.36 -0.76 -4.83", "Mo 2.19 1.81 -4.90", "O -1.95 6.52 -1.52", "Mo -3.36 5.69 -2.69", "Mo -1.46 4.37 -4.85", "Mo -3.26 1.80 -4.89", "Mo 0.37 3.05 -2.69", "Mo -1.57 0.54 -2.65", "O -5.51 1.46 -1.53", "Mo -4.18 4.37 -4.90", "Mo 3.09 -0.77 -4.91", "Mo -4.17 0.47 -2.66", "Mo -0.54 1.81 -4.85", "Mo -0.52 5.60 -2.65", "Mo 2.97 3.16 -2.69", "O -3.84 -3.78 -1.53", "Mo -3.29 -2.12 -2.62", "O -4.72 -1.19 -1.52"]}, "run_times": ["the ground state of a slab in VASP, in PBEsol and then RPBE and then r²SCAN (77 atoms): 3,013 s on 16 vCPUs (AMD EPYC).", "a core hole of a slab in VASP, in PBEsol and then RPBE and then r²SCAN, 8 runs (77 atoms): 2,477 to 5,103 s each on 16 vCPUs (AMD EPYC)."]}